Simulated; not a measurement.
{"formula": "C13H17BrClNO2", "space_group": "P2_1", "property": "electric field gradients and quadrupole couplings", "method": {"name": "r²SCAN+rVV10", "program": "dft", "known_error": "In our tests on 74 crystals, 83 quadrupole couplings of various elements lay typically 10% from the measured ones, and within 25% four times in five, though small ones can be far off."}, "notes": ["The gradients are for atoms at rest. Vzz is the tensor's principal value of largest size. A coupling is the size of eQVzz/h, for the isotope's tabulated quadrupole moment Q (Stone, IAEA, INDC(NDS)-0833, 2021). A site's number counts its element's sites in the structure's order.", "Our tests had no ²H, and no ¹⁴N in a molecule. Where water or a CH₃, NH₃ or NH₄ group turns, a measured coupling is an average, and can be far smaller.", "The remaining notes are on the crystal's structure and ground state.", "In a crystal of molecules, the gap in r²SCAN+rVV10 was typically 35 to 45% narrower than by G₀W₀ in our tests."], "caution": "Some of these results are doubtful; see the notes after them.", "structure": {"cell": {"a": 8.766, "b": 4.691, "c": 16.423, "beta": 89.34}, "sites": [["C", "2a", 0.0339, -0.0023, 0.2149], ["C", "2a", 0.04, 0.4307, 0.866], ["C", "2a", 0.0807, 0.7364, 0.6543], ["C", "2a", 0.1037, 0.5946, 0.7363], ["C", "2a", 0.1462, 0.6934, 0.5077], ["C", "2a", 0.1653, 0.6591, 0.8723], ["C", "2a", 0.196, 0.6262, 0.5908], ["C", "2a", 0.322, 0.5625, 0.9013], ["C", "2a", 0.3895, 0.2122, 0.3878], ["C", "2a", 0.4126, 0.3598, 0.8467], ["C", "2a", 0.4383, 0.3822, 0.6951], ["C", "2a", 0.4576, 0.5, 0.7681], ["C", "2a", 0.4655, 0.5387, 0.6162], ["H", "2a", 0.0342, 0.1924, 0.367], ["H", "2a", 0.0394, 0.9328, 0.0826], ["H", "2a", 0.0892, 0.2177, 0.8607], ["H", "2a", 0.0914, 0.9673, 0.6596], ["H", "2a", 0.0946, 0.8203, 0.2422], ["H", "2a", 0.1273, 0.8323, 0.9124], ["H", "2a", 0.1711, 0.3988, 0.727], ["H", "2a", 0.1996, 0.3923, 0.5942], ["H", "2a", 0.2916, 0.0742, 0.3781], ["H", "2a", 0.3484, 0.1648, 0.8346], ["H", "2a", 0.3911, 0.7496, 0.915], ["H", "2a", 0.3775, 0.3124, 0.4474], ["H", "2a", 0.3893, 0.3795, 0.3417], ["H", "2a", 0.3905, 0.1686, 0.6909], ["H", "2a", 0.4647, 0.3849, 0.5659], ["H", "2a", 0.5151, 0.2993, 0.8803], ["H", "2a", 0.5051, 0.7133, 0.7728], ["O", "2a", 0.1831, 0.7769, 0.7914], ["O", "2a", 0.3428, 0.7446, 0.6023], ["N", "2a", 0.1081, 0.7434, 0.4422], ["Br", "2a", 0.289, 0.3891, 0.0102], ["Cl", "2a", 0.1715, 0.2839, 0.2038]], "relaxed_in": "r²SCAN+rVV10", "starting_structure": "a measured one from the Crystallography Open Database"}, "values": {"sites": {"C1": {"Vzz_1e21_V_per_m2": 4.76, "asymmetry": 0.18}, "C2": {"Vzz_1e21_V_per_m2": 1.09, "asymmetry": 0.9}, "C3": {"Vzz_1e21_V_per_m2": -1.2, "asymmetry": 0.95}, "C4": {"Vzz_1e21_V_per_m2": 3.62, "asymmetry": 0.2}, "C5": {"Vzz_1e21_V_per_m2": -3.9, "asymmetry": 0.04}, "C6": {"Vzz_1e21_V_per_m2": 3.71, "asymmetry": 0.34}, "C7": {"Vzz_1e21_V_per_m2": 2.8, "asymmetry": 0.85}, "C8": {"Vzz_1e21_V_per_m2": 4.46, "asymmetry": 0.22}, "C9": {"Vzz_1e21_V_per_m2": 0.82, "asymmetry": 0.28}, "C10": {"Vzz_1e21_V_per_m2": 0.98, "asymmetry": 0.82}, "C11": {"Vzz_1e21_V_per_m2": 1.98, "asymmetry": 0.68}, "C12": {"Vzz_1e21_V_per_m2": 3.05, "asymmetry": 0.6}, "C13": {"Vzz_1e21_V_per_m2": 4.43, "asymmetry": 0.15}, "H1": {"Vzz_1e21_V_per_m2": 2.73, "asymmetry": 0.07, "isotope": "2H", "quadrupole_coupling_size_MHz": 0.188, "highest_NQR_line_MHz": 0.144}, "H2": {"Vzz_1e21_V_per_m2": 2.8, "asymmetry": 0.01, "isotope": "2H", "quadrupole_coupling_size_MHz": 0.193, "highest_NQR_line_MHz": 0.146}, "H3": {"Vzz_1e21_V_per_m2": 2.74, "asymmetry": 0.01, "isotope": "2H", "quadrupole_coupling_size_MHz": 0.189, "highest_NQR_line_MHz": 0.142}, "H4": {"Vzz_1e21_V_per_m2": 2.79, "asymmetry": 0.05, "isotope": "2H", "quadrupole_coupling_size_MHz": 0.193, "highest_NQR_line_MHz": 0.147}, "H5": {"Vzz_1e21_V_per_m2": 2.72, "asymmetry": 0.06, "isotope": "2H", "quadrupole_coupling_size_MHz": 0.188, "highest_NQR_line_MHz": 0.143}, "H6": {"Vzz_1e21_V_per_m2": 2.61, "asymmetry": 0.06, "isotope": "2H", "quadrupole_coupling_size_MHz": 0.18, "highest_NQR_line_MHz": 0.138}, "H7": {"Vzz_1e21_V_per_m2": 2.47, "asymmetry": 0.05, "isotope": "2H", "quadrupole_coupling_size_MHz": 0.171, "highest_NQR_line_MHz": 0.13}, "H8": {"Vzz_1e21_V_per_m2": 2.55, "asymmetry": 0.03, "isotope": "2H", "quadrupole_coupling_size_MHz": 0.176, "highest_NQR_line_MHz": 0.134}, "H9": {"Vzz_1e21_V_per_m2": 2.81, "asymmetry": 0.04, "isotope": "2H", "quadrupole_coupling_size_MHz": 0.194, "highest_NQR_line_MHz": 0.147}, "H10": {"Vzz_1e21_V_per_m2": 2.68, "asymmetry": 0.03, "isotope": "2H", "quadrupole_coupling_size_MHz": 0.185, "highest_NQR_line_MHz": 0.14}, "H11": {"Vzz_1e21_V_per_m2": 2.66, "asymmetry": 0.01, "isotope": "2H", "quadrupole_coupling_size_MHz": 0.184, "highest_NQR_line_MHz": 0.139}, "H12": {"Vzz_1e21_V_per_m2": 2.87, "asymmetry": 0.03, "isotope": "2H", "quadrupole_coupling_size_MHz": 0.199, "highest_NQR_line_MHz": 0.151}, "H13": {"Vzz_1e21_V_per_m2": 2.82, "asymmetry": 0.03, "isotope": "2H", "quadrupole_coupling_size_MHz": 0.195, "highest_NQR_line_MHz": 0.148}, "H14": {"Vzz_1e21_V_per_m2": 2.75, "asymmetry": 0.07, "isotope": "2H", "quadrupole_coupling_size_MHz": 0.19, "highest_NQR_line_MHz": 0.146}, "H15": {"Vzz_1e21_V_per_m2": 2.61, "asymmetry": 0.06, "isotope": "2H", "quadrupole_coupling_size_MHz": 0.181, "highest_NQR_line_MHz": 0.138}, "H16": {"Vzz_1e21_V_per_m2": 2.66, "asymmetry": 0.02, "isotope": "2H", "quadrupole_coupling_size_MHz": 0.184, "highest_NQR_line_MHz": 0.139}, "H17": {"Vzz_1e21_V_per_m2": 2.84, "asymmetry": 0.07, "isotope": "2H", "quadrupole_coupling_size_MHz": 0.196, "highest_NQR_line_MHz": 0.15}, "O1": {"Vzz_1e21_V_per_m2": -18.2, "asymmetry": 0.94, "isotope": "17O", "quadrupole_coupling_size_MHz": 11.3, "highest_NQR_line_MHz": 3.01}, "O2": {"Vzz_1e21_V_per_m2": -19.3, "asymmetry": 0.95, "isotope": "17O", "quadrupole_coupling_size_MHz": 11.9, "highest_NQR_line_MHz": 3.18}, "N": {"Vzz_1e21_V_per_m2": -8.11, "asymmetry": 0.07, "isotope": "14N", "quadrupole_coupling_size_MHz": 4.01, "highest_NQR_line_MHz": 3.08}, "Br": {"Vzz_1e21_V_per_m2": 69.5, "asymmetry": 0.02, "isotope": "79Br", "quadrupole_coupling_size_MHz": 519, "highest_NQR_line_MHz": 259}, "Cl": {"Vzz_1e21_V_per_m2": 33.6, "asymmetry": 0.05, "Vzz_axis": "towards a neighbouring C", "isotope": "35Cl", "quadrupole_coupling_size_MHz": 66.4, "highest_NQR_line_MHz": 33.2}}}, "ground_state": {"method": "r²SCAN+rVV10", "program": "dft", "energy_above_hull_meV_per_atom": 264, "magnetic_order": "none"}, "notes_on_the_results": {"notes": ["Among the atoms of Cl, Vzz lies along 2 different directions.", "By Löwdin's projections, Cl's p orbital along the axis of Vzz holds 1.32 electrons, and the two across it 1.96 each on average. These counts move charge from anions to cations, so they compare only between sites with like neighbours, and to about 0.03 electron. In our tests such counts followed large changes of a gradient, but not always those of about 10%.", "Where the asymmetry is near 1, Vzz's sign and axis say little.", "The remaining notes are on the crystal's structure and ground state.", "Its volume ends 5% smaller than in the measured structure from which it began. The calculation leaves out thermal and zero-point expansion."]}, "run_times": {"this_property": ["r²SCAN+rVV10 single point with electric field gradients (70 atoms, 70 k-points): 31 s on 16 vCPUs (AMD EPYC).", "r²SCAN+rVV10 single point (70 atoms, 70 k-points): 48 s on 16 vCPUs (AMD EPYC).", "Together these used 21 vCPU-minutes."]}}